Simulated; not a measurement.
{"formula": "Mg2CoWO6", "space_group": "P2_1/c", "property": "altermagnetism and spin splitting", "method": {"name": "r²SCAN+U (U = 2.3 eV on Co and 3 eV on W)", "program": "dft", "known_error": "Its classing of a given order agreed with a second analysis for all 137 antiferromagnets in our tests, so it is as sure as the calculated order and structure."}, "notes": ["In the calculated order, spins are opposed in all of the Co–Co pairs at 5.11 Å and in none at 5.28 Å. The real crystal's pattern can be another.", "The values leave out spin–orbit coupling.", "The remaining notes are on the crystal's structure and ground state.", "In our tests on oxides, the gap in r²SCAN with a U missed measured ones by 0.5 eV on average, and was about as often too wide as too narrow.", "r²SCAN+U can choose the wrong magnetic order, or give one to a crystal that really has none."], "values": {"is_altermagnet": false, "largest_spin_moment_within_a_sphere_μB": 2.56, "best_other_order_less_best_altermagnet_meV_per_magnetic_atom": -4.8}, "structure": {"cell": {"a": 5.107, "b": 5.279, "c": 9.187, "beta": 123.55}, "sites": [["Mg", "4e", 0.2243, 0.0502, 0.7308], ["Co", "2a", 0, 0, 0], ["W", "2d", 0.5, 0, 0.5], ["O", "4e", 0.1348, 0.1763, 0.4504], ["O", "4e", 0.2438, 0.701, 0.409], ["O", "4e", 0.401, 0.0856, 0.2695]], "relaxed_in": "r²SCAN+U (U = 2.3 eV on Co and 3 eV on W)", "starting_structure": "a calculated one from the Materials Project"}, "ground_state": {"method": "r²SCAN+U", "program": "dft", "energy_above_hull_meV_per_atom": 72, "magnetic_order": "antiferromagnetic"}, "notes_on_the_results": {"notes": ["It isn't an altermagnet, since a translation takes one spin's atoms to the other's, which makes the two spins' bands the same at every k-point. Of the orders that were searched, the best altermagnet lies 4.8 meV per Co higher. That compares the best order of each sort on the structure and k-points of the search's rougher runs, and so leaves out what each gains by relaxing.", "The remaining notes are on the crystal's structure and ground state.", "Another structure of this formula, one from the Materials Project in space group R3, lies 41 meV per atom below the crystal."]}}